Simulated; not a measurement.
{"formula": "Mg3Ag4Sn2", "space_group": "C2/m", "property": "electric field gradients and quadrupole couplings", "method": {"name": "r²SCAN", "program": "dft", "known_error": "In our tests on 74 crystals, 83 quadrupole couplings of various elements lay typically 10% from the measured ones, and within 25% four times in five, though small ones can be far off."}, "notes": ["The gradients are for atoms at rest. Vzz is the tensor's principal value of largest size. A coupling is the size of eQVzz/h, for the isotope's tabulated quadrupole moment Q (Stone, IAEA, INDC(NDS)-0833, 2021). A site's number counts its element's sites in the structure's order.", "Spin–orbit coupling is left out, which can move the gradients at and beside Sn. In our tests it moved some heavy elements' by next to nothing, and Bi's in Bi₂Se₃ by over half."], "caution": "Some of these results are doubtful; see the notes after them.", "values": {"sites": {"Mg1": {"Vzz_1e21_V_per_m2": 1.21, "asymmetry": 0.18, "Vzz_axis": "at 76° to its shortest bond (to Ag)", "isotope": "25Mg", "quadrupole_coupling_size_MHz": 5.83, "highest_NQR_line_MHz": 1.74}, "Mg2": {"Vzz_1e21_V_per_m2": -0.49, "asymmetry": 0.49, "Vzz_axis": "towards a neighbouring Ag", "isotope": "25Mg", "quadrupole_coupling_size_MHz": 2.38, "highest_NQR_line_MHz": 0.684}, "Ag1": {"Vzz_1e21_V_per_m2": 8.35, "asymmetry": 0.47}, "Ag2": {"Vzz_1e21_V_per_m2": -2.96, "asymmetry": 0.24}, "Sn": {"Vzz_1e21_V_per_m2": 10.9, "asymmetry": 0.43}}}, "structure": {"cell": {"a": 9.324, "b": 4.564, "c": 8.926, "beta": 93.39}, "sites": [["Mg", "2a", 0, 0, 0], ["Mg", "4i", 0.3579, 0, 0.5657], ["Ag", "4i", 0.0783, 0, 0.6309], ["Ag", "4i", 0.2905, 0, 0.8889], ["Sn", "4i", 0.4035, 0, 0.1925]], "relaxed_in": "r²SCAN", "starting_structure": "a calculated one from the Alexandria database"}, "ground_state": {"method": "r²SCAN", "program": "dft", "energy_above_hull_meV_per_atom": 105, "magnetic_order": "none"}, "notes_on_the_results": {"notes": ["At Ag1, Ag2 and Sn, a coarser mesh of k-points may change the gradient by up to a quarter, or by 0.04 × 10²¹ V/m² where it is small."]}, "run_times": {"this_property": ["r²SCAN single point with electric field gradients, 2 runs (9 atoms): 28 s (2,160 k-points) and 30 s (1,080 k-points) on 16 vCPUs."]}}